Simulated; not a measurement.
{"formula": "Bi2CoRhO6", "space_group": "P2_1/c", "property": "magnetic moments under pressure", "method": {"name": "r²SCAN+U (U = 2.3 eV on Co), from cells of slightly less and more volume with the shape and atoms relaxed, at 0 K", "program": "dft", "known_error": "In our tests of r²SCAN on three strongly magnetic metals, the net moment's fall with pressure was within 12% of the measured one in two of them, but three times too small in YFe₂, and in 29 crystals whose d ln m/d ln V was 1 or more, another meta-GGA found no magnetic order in half, and typically differed by a factor of two in the rest."}, "notes": ["The values leave out spin–orbit coupling.", "The remaining notes are on the crystal's structure and ground state.", "The magnetic orders were compared without spin–orbit coupling, which is strong on Rh, and can change which is lowest.", "r²SCAN+U can choose the wrong magnetic order, or give one to a crystal that really has none."], "caution": "The crystal's structure or ground state is in some doubt; see the notes after the results.", "structure": {"cell": {"a": 5.45, "b": 5.788, "c": 9.409, "beta": 124.4}, "sites": [["Bi", "4e", 0.2434, 0.0628, 0.735], ["Co", "2a", 0, 0, 0], ["Rh", "2d", 0.5, 0, 0.5], ["O", "4e", 0.1486, 0.0415, 0.2547], ["O", "4e", 0.2095, 0.6782, 0.0298], ["O", "4e", 0.37, 0.2168, 0.0632]], "relaxed_in": "r²SCAN+U (U = 2.3 eV on Co)", "starting_structure": "a calculated one from the Open Quantum Materials Database"}, "values": {"log_moment_slope_with_log_volume": 0.44, "hydrostatic_bulk_modulus_GPa": 115}, "ground_state": {"method": "r²SCAN+U", "program": "dft", "energy_above_hull_meV_per_atom": 49, "magnetic_order": "ferrimagnetic"}, "notes_on_the_results": {"notes": ["With 2% less and more volume (steps of 0.02 in ln V), and the shape and atoms relaxed, in the same magnetic order, the pressure changes by +2.49 and −2.13 GPa, which is a bulk modulus of 115 GPa. Each 1% of volume changes a by 0.34%, b by 0.25% and c by 0.29%, and the angles too.", "The integral of the spin density's size, which is 0.36 μB per atom, changes by −0.93% when squeezed and by +0.84% when stretched, so d ln m/d ln V is 0.44. The net moment changes by +0.001 and 0.000 μB per formula unit.", "The remaining notes are on the crystal's structure and ground state.", "The crystal comes out as a metal with its U, which suits insulators: a U favours moments, and an order of charges or orbitals that would open a gap can be missed."]}, "run_times": {"this_property": ["r²SCAN+U relaxation in a fixed cell, 9 runs (20 atoms, 378 k-points, spin-polarised): from 61 s (1 step) to 6.3 min (5 steps) on 16 vCPUs, summing to 30 min."]}}